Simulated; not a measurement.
{"formula": "SrBi6O4(PO4)4", "space_group": "P-1", "property": "point defect", "of": {"defect": "Li on Sr's site"}, "method": {"name": "HSE06 supercell at one k-point, with the atoms held where r²SCAN left them after a search in PBEsol, and corrected for its size", "program": "VASP 6.6.1, with our DFT code for the band gap and the permittivities, and pydefect 0.10.1 for the correction", "known_error": "Only two deep acceptors' levels were checked, which were 0.06 and 0.13 eV deeper than measured; it binds localised holes less deeply than our study in r²SCAN, by up to 2 eV in the widest gaps."}, "notes": ["Charges from +1 to −1 were calculated, in a supercell of 93 atoms whose images lie 10.1 Å apart. There, at one mean-value k-point, away from Γ, VASP relaxed nine defect structures with PBEsol, and then, with r²SCAN, the best at each charge that the defect held. A relaxation stops, often at its first step in the second functional, once it is predicted to gain under 4 meV more in the first or 8 meV in the second, and that gain is counted. One that runs out of steps may have up to 50 meV left. The size correction (after Kumagai and Oba) uses a static permittivity of 17 to 58 by axis.", "Only the nearest neighbours are listed, so longer bonds may be left out.", "In such a compound of Bi, HSE06's gap may be too wide as well as too narrow, and the levels' depths err with it.", "The remaining notes are on the crystal's structure and ground state.", "With spin–orbit coupling a gap in r²SCAN is usually too narrow, so it needn't be nearer the real one than the gap without."], "caution": "Some of these results are doubtful; see the notes after them.", "values": {"host_band_gap_eV": 4.93, "stable_charges": [0, -1], "further_charges_may_be_stable": true, "transition_levels": [{"charges": "0/-1", "above_valence_band_eV": null, "below_conduction_band_eV": null}]}, "structure": {"cell": {"a": 6.979, "b": 7.625, "c": 9.215, "alpha": 107.25, "beta": 93.22, "gamma": 112.18}, "sites": [["Sr", "1a", 0, 0, 0], ["Bi", "2i", 0.1941, 0.6954, 0.6731], ["Bi", "2i", 0.3322, 0.1262, 0.5102], ["Bi", "2i", 0.4352, 0.7892, 0.0837], ["P", "2i", 0.0475, 0.2684, 0.7581], ["P", "2i", 0.3456, 0.3982, 0.2576], ["O", "2i", 0.0477, 0.7891, 0.4142], ["O", "2i", 0.1228, 0.8269, 0.1556], ["O", "2i", 0.1288, 0.261, 0.2782], ["O", "2i", 0.1493, 0.5005, 0.8333], ["O", "2i", 0.2123, 0.1779, 0.76], ["O", "2i", 0.3226, 0.9057, 0.9011], ["O", "2i", 0.353, 0.3261, 0.0844], ["O", "2i", 0.3737, 0.6196, 0.314], ["O", "2i", 0.4449, 0.9702, 0.6343], ["O", "2i", 0.4805, 0.6218, 0.6457]], "relaxed_in": "r²SCAN", "starting_structure": "a measured one from the Crystallography Open Database"}, "ground_state": {"method": "r²SCAN", "program": "our DFT code", "energy_above_hull_meV_per_atom": 0, "magnetic_order": "none"}, "notes_on_the_results": {"notes": ["VASP then ran HSE06 on two of the defect's structures and on the perfect cell, with the atoms held. Those are the states that were stable in r²SCAN or might become so, and the hybrid hasn't tested any other charge. The valence-band top is the perfect cell's highest level, moved by r²SCAN's step from its k-point to the true top, and the gap of 4.9 eV is HSE06's by our DFT code. These values leave out spin–orbit coupling, which narrows the ground state's gap by 0.55 eV.", "As the Fermi level rises through the gap, the defect's charge goes from 0 to −1. (0/−1) isn't settled: at a charge of 0, the study in r²SCAN, with self-interaction taken out, traps its hole, and the hybrid binds it less than that study does, and by under 0.6 eV if at all, on a structure from that study. It isn't known whether the defect can turn positive.", "Counting from the valence-band top, the study from r²SCAN's energies, in the same gap, has (0/−1) at 0.83 eV. That study's energy at a charge of 0 isn't plain r²SCAN's, whose self-interaction tends to spread a carrier. The trapped hole's energy is taken from its orbital, as calculated in the same structure without that carrier.", "At a charge of −1, it has 5 O at 2.08 to 2.37 Å, where Sr had 8 O at 2.52 to 2.74 Å (of which 4 O are now 2.86 to 3.35 Å away), and lies 0.8 Å off the site.", "With self-interaction taken out, the study in r²SCAN traps a hole 0.83 eV from the valence-band top, at a charge of 0. Methods can differ by half an eV or more on such a carrier, even on one structure.", "These further numbers aren't settled. A state at a charge of 0 isn't counted, since a carrier is bound less than in r²SCAN with its self-interaction taken out. If it is counted, then by HSE06's own states, at 0 and −1, (0/−1) lies 0.23 eV above the valence-band top.", "No starting structure put a second hole into the first one's distortion, so a state with two may lie lower than any here, which would deepen its level or add one.", "The remaining notes are on the crystal's structure and ground state.", "Without spin–orbit coupling, a wide gap in r²SCAN of an oxide of Bi is typically within about 10% of the measured edge of absorption."]}, "run_times": {"this_property": ["Our DFT code, r²SCAN single point (31 atoms, 24 k-points): 7 s on 16 vCPUs (AMD EPYC).", "Our DFT code, HSE06 single point with band energies (31 atoms, 18 k-points, bands at 4 k-points): 3.6 min on 16 vCPUs (AMD EPYC).", "Our DFT code, r²SCAN single point with band energies (31 atoms, 60 k-points, bands at 4 k-points): 19 s on 16 vCPUs (AMD EPYC).", "Our DFT code, r²SCAN DFPT Γ-point phonons, permittivity and Born charges with their ground state (31 atoms, 24 k-points, further k-points of its own for the field's response): 2.0 min on 16 vCPUs (AMD EPYC).", "pydefect, finite-size charge corrections, 24 runs: 2 to 8 s each on 4 vCPUs, summing to 77 s.", "Its runs, timed or not, include those on the perfect crystal, and the semilocal search for the defect's structures."]}}